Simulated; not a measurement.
{"fragment": "AlH3Cl", "formula": "AlH3Cl", "face": "NiAl(100)", "about": "Part of a network of reactions for the thermal atomic layer deposition of NiAl on itself. The slab was cut from the crystal at rev-vdW-DF2's lattice (a = 2.881 Å), and is 8.6 Å thick, with its lowest 57% of atoms held and Al outermost. In rev-vdW-DF2 its surface energy is 26% above that of the lowest face that was tried, (110), at chemical potentials midway between those of the film's equilibria with its two neighbouring solids. In rev-vdW-DF2's tests of this slab with Cl, CO and an adatom, a finer k-mesh than the energies' moved an energy of adsorption by up to 0.02 eV (1.4%), a wider cell (where the site was the same) by 0.007 eV (0.4%), and more held layers by 0.03 eV (1.9%), where the percentages are of those energies' mean size.", "method": "Plane-wave PAW DFT. rev-vdW-DF2 made the structures and vibrations, from starts that learned potentials proposed, and r²SCAN+rVV10, optB88-vdW and RPBE are single points on those structures. optB88-vdW is close kin to rev-vdW-DF2, so their agreement shows little, and RPBE has no dispersion, so it binds large fragments too weakly. A star marks what is adsorbed. Each fragment is alone in its cell on a clean face, where a film that grows is crowded and rough. Energies are electronic, with no zero-point energy unless they say so. The slab is Al48Ni36, with its lowest 48 atoms held, in a cell of 1.00 nm² by 25 Å, with a dipole correction. Its k-mesh is 2×2 shifted for structures and 3×3 shifted for energies, which are extrapolated from a Gaussian smearing of 0.2 eV. Each energy had a search for lower electronic states. rev-vdW-DF2's also tested for a magnet, and the other methods have spin only where it found one. Free molecules and solids were relaxed in rev-vdW-DF2 too, in cells and meshes of their own, and each method has one cutoff for them and the slab. Atoms count as bonded within 1.22 times the sum of their covalent radii plus 0.1 Å, and hollows of different stacking aren't told apart. Wavenumbers are with the slab held still, so by the reduced mass the stretch of a bond to one of its atoms is too low, by up to about half where that atom is much the lighter.", "search": "The learned potential PET-MAD relaxed 40 starts, which were made by docking it at random sites. It then tried 16 changes to the lowest. Another learned potential relaxed 96 more starts. DFT relaxed 3 of the proposed structures.", "known_errors": ["Against 9 binding energies of H, O and small molecules on Ru, Rh and Ir, derived from measurements, the mean absolute error was 0.33 eV (29% of the mean size) in rev-vdW-DF2, 0.49 (43%) in r²SCAN+rVV10, 0.33 (29%) in optB88-vdW and 0.29 (25%) in RPBE. In rev-vdW-DF2, all of them were too strong. RPBE's error is mostly that of NH₃ and two alkanes, which it binds too weakly or not at all. In rev-vdW-DF2, 7 differences between them of over 0.2 eV (0.61 on average) were 25% off, and 100% had the right sign. So rev-vdW-DF2 missed our pass mark (0.2 eV and 25%, with differences under 50% off and 85% right in sign). Trends between faces are barely tested. No measured case had a halogen, a precursor or a large ligand, or was on Mo or a compound.", "In all 26 whole reactions that were checked against tabulated enthalpies (of metal halides, carbonyls and RuO₄), all four methods put the way from the gaseous precursor to the film too far uphill, by a mean 1.6 to 1.9 eV a molecule (47% to 57% of the mean size). Their spread doesn't show this error, and how it's shared among the steps is unknown.", "A random 75 early fragments were searched again, about three times as hard and from another seed. In rev-vdW-DF2 that found a state over 0.1 eV lower (3% of a mean formation energy) in 6 of them, by at most 0.8 eV. The larger ones among them had had about 50 to 65 starts on PET-MAD, where later ones have 112."], "first_starts_that_became_something_else_on_PET-MAD": {"AlH3* + Cl*": 3, "AlHCl* + 2 H*": 1, "AlH2Cl* + H*": 1}, "formation_energy_eV": {"reaction": "Al(solid) + HCl(g) + H2(g) → AlH3Cl*", "rev-vdW-DF2": -3.37, "r²SCAN+rVV10": -3.71, "optB88-vdW": -3.59, "RPBE": -2.81, "range": "0.90 eV, 27% of their mean size (0.34 eV without RPBE)", "signs": "agree"}, "in_rev-vdW-DF2": {"bonded": "Al to 4 Al; H to 1 Al (×3)", "bonds_to_the_slab_Å": {"Al1–Al(s)": [2.64, 2.83, 2.83, 2.94], "H3–Al(s)": [1.67], "H4–Al(s)": [1.7], "H5–Al(s)": [1.67]}, "own_bonds_Å": {"Al1–Cl2": 2.12, "Al1–H3": 1.88, "Al1–H4": 1.82, "Al1–H5": 1.88}, "bader_charge_e": "not given, as its basins were doubtful", "work_function_eV": {"clean": 4.22, "with_it": 5.05}, "largest_move_of_a_slab_atom_Å": 0.09, "wavenumbers_cm-1": "55 62 133 195 198 505 507 608 719 901 913 1008 1452 1516 1555", "poses_and_their_eV_above_it_on_the_structures_mesh": [["Al to 4 Al; H to 1 Al (×3)", 0.0], ["Al to 4 Al and 1 Ni; Cl to 1 Al; H to 1 Al (×3)", 0.05], ["Al to 4 Al; Cl to 1 Al; H to 1 Al (×2)", 0.12]], "structure_Å": "Al1 0.00 0.00 1.91; Cl2 0.03 -0.14 4.03; H3 -1.86 -0.14 1.66; H4 -0.35 1.77 1.66; H5 1.77 0.59 1.65; Al(s) -0.44 2.20 0.02; Al(s) 2.01 0.57 0.00; Al(s) -2.07 -0.24 0.00; Al(s) 0.37 -1.85 0.07"}, "run_times": ["a search for a fragment's poses with the learned potential PET-MAD (89 atoms): 157 s on 16 vCPUs (AMD EPYC).", "relaxations with a learned potential, and not DFT (89 atoms): 11 s on one shared H100.", "rev-vdW-DF2 relaxation of a slab, 4 runs (84 to 89 atoms): 39 to 135 s each on 16 vCPUs (AMD EPYC, Intel Xeon).", "rev-vdW-DF2 single point on a slab, with a search for lower electronic states, 4 runs (84 to 89 atoms): 25 to 516 s each on 16 vCPUs (AMD EPYC, Intel Xeon).", "r²SCAN+rVV10 single point on a slab, with a search for lower electronic states, 2 runs (84 to 89 atoms): 214 to 277 s each on 16 vCPUs (Intel Xeon).", "optB88-vdW single point on a slab, with a search for lower electronic states, 2 runs (84 to 89 atoms): 36 to 37 s each on 16 vCPUs (AMD EPYC).", "RPBE single point on a slab, with a search for lower electronic states, 2 runs (84 to 89 atoms): 32 to 58 s each on 16 vCPUs (AMD EPYC, Intel Xeon).", "rev-vdW-DF2 force constants of an adsorbate by finite differences in the DFT code (89 atoms): 343 s on 16 vCPUs (AMD EPYC)."]}